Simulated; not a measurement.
{"formula": "ZnSnP2", "space_group": "I-42d", "property": "orbital make-up of the electronic states", "method": {"name": "r²SCAN, with Löwdin's projections of the states", "program": "our DFT code", "known_error": "In our tests on 61 crystals, our DFT code and VASP agreed within 0.05 eV on a centre and 1 point on a share nine times in ten, but another choice of orbitals often changes a share by 10 to 60% of itself, and typically moves a centre by 0.1 eV, or by 0.3 for an early metal's d and 0.7 for a metal's p."}, "notes": ["Our DFT code projects the states on free atoms' orbitals, made orthogonal by Löwdin's method, and our own script averages over energy, so counts and shares are approximate.", "A shell's centre is the mean energy of the middle 80% of its filled states, over all its element's atoms, and its marks are the means around their 10% and 90% points. Its count includes its share of the bonds, so a formally empty shell has one too.", "In our tests against measurement (in arXiv:1505.05245 and arXiv:2007.11150), r²SCAN put the d states of Zn and Cd 1.6 to 3.2 eV too high.", "Energies are from the valence-band top, and states are counted down to −17 eV. A shell may have gaps between its marks, so its centre is a mean and needn't be a level. Weight in a distant band can pull a mark far out, and the centre too.", "The shares of the highest filled and the lowest empty state are means over any states that are degenerate with them. Those within 0.3 eV can differ, since a flatter band nearby can outweigh that state.", "The rest of the states lies in shells that aren't named, such as most elements' outer s, or in no orbital, as between the atoms. At the lowest empty state it is so large that the named shells are a poor description. Most metals' empty p shells aren't projected on, so their neighbours' counts and shares take in part of that weight.", "These states are calculated without spin–orbit coupling, which would split Sn 5p.", "The remaining notes are on the crystal's structure and ground state.", "The gap in r²SCAN is typically 20 to 30% too narrow, by our tests."], "structure": {"cell": {"a": 5.651, "c": 11.324}, "sites": [["Zn", "4a", 0, 0, 0], ["Sn", "4b", 0, 0, 0.5], ["P", "8d", 0.2283, 0.25, 0.125]], "relaxed_in": "r²SCAN", "starting_structure": "a calculated one from the Materials Project"}, "values": {"filled_shells": {"Zn 3d": {"electrons_per_atom": 10.0, "centre_eV": -6.85, "lower_mark_eV": -7.2, "upper_mark_eV": -6.3}, "Sn 5s": {"electrons_per_atom": 1.3, "centre_eV": -8.38, "lower_mark_eV": -12.1, "upper_mark_eV": -4.9}, "Sn 5p": {"electrons_per_atom": 2.2, "centre_eV": null, "lower_mark_eV": null, "upper_mark_eV": -1.8}, "P 3p": {"electrons_per_atom": 4.1, "centre_eV": -2.92, "lower_mark_eV": -6.5, "upper_mark_eV": -0.9}}, "shares_within_0.3_eV_of_the_valence_band_top_percent": {"P 3p": 86, "Zn 3d": 4, "Sn 5p": 4, "the rest": 6}, "shares_within_0.3_eV_of_the_conduction_band_bottom_percent": {"P 3p": 30, "Sn 5s": 28, "Sn 5p": 8, "the rest": 34}, "shares_of_the_highest_filled_state_percent": {"P 3p": 88, "Zn 3d": 4, "Sn 5p": 2, "the rest": 6}, "shares_of_the_lowest_empty_state_percent": {"Sn 5s": 29, "P 3p": 16, "the rest": 54}}, "ground_state": {"method": "r²SCAN", "program": "our DFT code", "energy_above_hull_meV_per_atom": 0, "magnetic_order": "none"}, "notes_on_the_results": {"notes": ["Part of Sn 5p lies far down, among the s bands, which pull its lower mark down to −11.0 eV, and can pull its centre too, which comes out at −4.85 eV, so neither is given as a value."]}, "run_times": {"this_property": ["Our DFT code, r²SCAN single point with density of states (8 atoms, 5×5×5 k-mesh, 11×11×11 k-mesh for the density of states): 12 s on 16 vCPUs (AMD EPYC)."]}}